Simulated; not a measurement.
{"formula": "Sr4As2O", "space_group": "I4/mmm", "property": "point defect", "of": {"defect": "O on As's site"}, "method": {"name": "HSE06 supercell at one k-point, with the atoms held where r²SCAN+rVV10 left them after a search in PBEsol, and corrected for its size", "program": "VASP 6.6.1, with our DFT code for the band gap and the permittivities, and pydefect 0.10.1 for the correction"}, "notes": ["Charges from +1 to −3 were calculated, in a supercell of 56 atoms whose images lie 9.7 Å apart. There, at one mean-value k-point, away from Γ, VASP relaxed 21 defect structures with PBEsol, and then, with r²SCAN+rVV10, the best at each charge that the defect held. A relaxation stops, often at its first step in the second functional, once it is predicted to gain under 4 meV more in the first or 8 meV in the second, and that gain is counted. One that runs out of steps may have up to 50 meV left. The size correction (after Kumagai and Oba) uses a static permittivity of 25 to 44 by axis.", "Only the nearest neighbours are listed, so longer bonds may be left out.", "The remaining notes are on the crystal's structure and ground state.", "The gap in r²SCAN+rVV10 is typically 20 to 30% too narrow, by our tests."], "caution": "Some of these results are doubtful; see the notes after them.", "structure": {"cell": {"a": 4.827, "c": 16.284}, "sites": [["Sr", "4c", 0, 0.5, 0], ["Sr", "4e", 0, 0, 0.1731], ["As", "4e", 0, 0, 0.364], ["O", "2a", 0, 0, 0]], "relaxed_in": "r²SCAN+rVV10", "starting_structure": "a calculated one from the Materials Project"}, "values": {"host_band_gap_eV": 1.83, "stable_charges": [1, 0, -1], "transition_levels": [{"charges": "+1/0", "above_valence_band_eV": 1.39, "below_conduction_band_eV": 0.44}, {"charges": "0/-1", "above_valence_band_eV": 1.82, "below_conduction_band_eV": 0.01}]}, "ground_state": {"method": "r²SCAN+rVV10", "program": "our DFT code", "energy_above_hull_meV_per_atom": 0, "magnetic_order": "none"}, "notes_on_the_results": {"notes": ["VASP then ran HSE06 on four of the defect's structures and on the perfect cell, with the atoms held. Those are the states that were stable in r²SCAN or might become so, and the hybrid hasn't tested any other charge. The valence-band top is the perfect cell's highest level, moved by r²SCAN's step from its k-point to the true top, and the gap of 1.8 eV is HSE06's by our DFT code.", "As the Fermi level rises through the gap, the defect's charge goes from +1 to 0, then −1. (+1/0) lies 1.39 eV above the valence-band top and 0.44 eV below the conduction-band bottom. (0/−1) lies 1.82 eV above the valence-band top and 0.01 eV below the conduction-band bottom.", "Counting from the valence-band top, the study from r²SCAN+rVV10's energies, in the same gap, has (+1/0) at 1.34 eV.", "At a charge of +1, it has 4 Sr at 2.54 Å, where As had 9 Sr at 3.11 to 3.47 Å (of which 5 Sr are now 4.00 to 4.12 Å away), and lies 0.9 Å off the site. At a charge of 0, with one unpaired electron and 55% of the atoms' spin on one O and three Sr, it has 4 Sr at 2.36 to 2.50 Å, where As had 9 Sr at 3.11 to 3.47 Å (of which 5 Sr are now 4.07 to 4.91 Å away), and lies 1.6 Å off the site. At a charge of −1, it has 4 Sr at 2.31 to 2.44 Å, where As had 9 Sr at 3.11 to 3.47 Å (of which 5 Sr are now 4.26 to 5.07 Å away), and lies 1.9 Å off the site, and one Sr atom has moved 0.8 Å towards the defect's site.", "The level (0/−1) lies so near the conduction-band bottom that the charge −1 may not be stable."], "on_the_method": {"known_error": "This sort of defect wasn't checked systematically, but donors' levels deeper than 0.1 eV were 0.3 eV from measured ones on average, and anion vacancies' 0.5 eV."}}, "run_times": {"this_property": ["Our DFT code, r²SCAN single point, 2 runs (7 atoms): 6 s (75 k-points) and 7 s (243 k-points) on 4 vCPUs (AMD EPYC).", "Our DFT code, r²SCAN single point with band energies, 2 runs (7 atoms, 75 k-points): 6 s (bands at 6 k-points) and 13 s (bands at 39 k-points) on 4 vCPUs (AMD EPYC).", "Our DFT code, HSE06 single point with band energies (7 atoms, 75 k-points, bands at 1 k-point): 24 s on 16 vCPUs (AMD EPYC).", "Our DFT code, r²SCAN single point with band energies (7 atoms, 147 k-points, bands at 4 k-points): 8 s on 4 vCPUs (AMD EPYC).", "Our DFT code, r²SCAN DFPT Γ-point phonons, permittivity and Born charges with their ground state (7 atoms, 72 k-points, further k-points of its own for the field's response): 18 s on 16 vCPUs (AMD EPYC).", "Our DFT code, r²SCAN DFPT Γ-point phonons with their ground state (7 atoms, 392 k-points): 32 s on 16 vCPUs (AMD EPYC).", "pydefect, finite-size charge corrections, 25 runs: 2 to 3 s each on 4 vCPUs (AMD EPYC), summing to 62 s.", "Its runs, timed or not, include those on the perfect crystal, and the semilocal search for the defect's structures."]}}